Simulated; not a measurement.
{"material": "amorphous SiO₂/largely crystalline HfO₂ with an oxide layer of 50% Ca and 50% Ce, at 10.9×10¹⁴ cations/cm²", "family": "thinner and thicker dipole layers between amorphous silica and largely crystalline hafnia", "design": {"dopant": "Ca", "codopant": "Ce", "share": 50, "cations": 12}, "added_cations_1e14_per_cm2": {"Ca": 5.44, "Ce": 5.44}, "method": "Learned potentials made this structure. NEP89 quenched the two films, and PET-MAD relaxed them, and then, with every mass set to 25 u, melted the middle of the stack at 5000 K, held it at 3200 K for 4.5 ps, cooled it to 1400 K in 9 ps and then to 100 K, and relaxed it. r²SCAN at 500 eV (PAW, Γ point, dipole correction) then relaxed it for up to 12 steps, towards 0.12 eV/Å. Atoms tagged 0 stayed where the potentials put them, and those tagged 2 moved as one body. The undoped stacks' and crystalline oxides' values were calculated beforehand in the DFT code, with the same PAW files. A threshold shift is the vacuum step of a blank, which is the same stack with a layer of HfO₂, less this stack's. The blank's layer has as many cations as this one. What HSE06 adds to the blank is taken from a blank with eight. No cell was tested for whether bonds still join the silica to the hafnia.", "check_against_measurements": "At this dose the method failed its check. With La, Al and Y, mean shifts from the blank were 0.37 V off, where predicting no shift gives 0.29, though the three came out in the measured order. From the stack with no layer, which wasn't the check's zero, they were 0.20 V off. The measured values were interpolated or scaled from other doses, and the other elements and quantities are unchecked at this one. No measured shift was compared for Ca. No measured shift was compared for Ce.", "limits": "There is no silicon channel, gate metal or fixed charge, and the layer was put at the interface by hand. The potentials have no explicit long-range electrostatics. PET-MAD's energies favour large dipoles more than r²SCAN's do, so it probably exaggerates differences between layers. The slab's free faces can set its gap. The melt's height is fixed by an assumed volume for each oxide, which the added thickness mostly repeats.", "note": "This is one small glass. Its step scatters from glass to glass by 0.6 to 1.2 V, depending on the layer, so only the mean of many is a prediction. A state's shares are as the DFT code divides it among the atoms, and another division would give other shares.", "zero_of_the_shifts": "The blank only adds HfO₂ to HfO₂, which should shift nothing, yet its vacuum step lies 0.41 ± 0.05 V from that of the stack with no layer, for an unknown cause. So the zero of these shifts is unsure by about that much, and those from the blank were mostly more negative than the measured ones.", "threshold_shift_of_all_cells_V": {"mean": -0.842, "standard_error": 0.06, "cells": 122, "mean_from_the_stack_with_no_layer": -0.416}, "r2SCAN": {"vacuum_step_hafnia_less_silica_eV": -0.103, "slab_gap_eV": 0.953, "highest_filled_state_shares": {"O": 0.95, "Si": 0.0, "Hf": 0.04, "Ce": 0.0, "Ca": 0.0}, "lowest_empty_state_shares": {"O": 0.05, "Si": 0.0, "Hf": 0.0, "Ce": 0.95, "Ca": 0.0}, "threshold_shift_V": -1.553, "largest_force_left_eV_per_angstrom": 0.112, "dopants": {"Ca": {"effective_coordination_number": 5.18, "oxygen_bond_angstrom": 2.369, "share_of_its_oxygens_on_Si": 0.44, "share_of_its_oxygens_on_Hf": 0.59}, "Ce": {"effective_coordination_number": 5.48, "oxygen_bond_angstrom": 2.255, "share_of_its_oxygens_on_Si": 0.4, "share_of_its_oxygens_on_Hf": 0.6}}, "Si_O_Si_bridges": 40, "oxygens_on_one_Si": 16, "O_O_bonds": 0}, "structure_from_the_learned_potentials": {"cell_angstrom": [10.5, 10.5, 30.0], "elements": "O O O O O O O O Si O Si O O O Si O Si O O Si O Si O O Si Si Si O O O Si O O O Si O Si O O O Si O O O O O O O O Si Si Si Si O Si O O O O Si O O Si O Si O Si O O O Si Si Hf O O Hf Hf O O O O Hf O O O O O Hf O Hf O O O O Hf O O Hf O Hf O Hf O O O O O O Hf O O O O Hf Hf Hf O Hf O O Hf O O O Hf O Hf O O O Hf Hf O O Hf O Hf O O O Hf O Hf O Ce O O O Ce O O Ca O O Ce O O O O O O O O Ca O Ca Ce Ce O Ca Ce Ca Ca O", "tags": "001010101101101100101000000111100101010101101000101000101111001110101011212122221212212111121121211212122211222212112122112122122122112111121211111111111111111111111111111111", "positions_angstrom": [[5.346, 7.885, 5.458], [6.791, 5.822, 5.859], [6.817, 10.24, 10.512], [0.037, 2.566, 6.674], [4.057, 4.6, 12.987], [3.437, 4.273, 8.093], [6.886, 3.52, 12.768], [1.665, 0.792, 5.706], [3.681, 8.421, 11.376], [7.006, 2.234, 10.07], [1.586, 2.216, 6.468], [7.154, 5.093, 9.702], [10.226, 9.099, 10.812], [2.336, 8.826, 7.205], [7.608, 0.855, 9.53], [1.891, 3.22, 10.146], [7.77, 0.373, 6.307], [4.191, 5.452, 5.835], [7.487, 2.147, 14.96], [1.474, 7.513, 7.681], [6.193, 0.816, 12.912], [8.383, 5.905, 6.128], [7.542, 0.557, 7.902], [5.347, 9.317, 7.655], [9.937, 8.491, 5.918], [5.214, 8.133, 8.769], [2.143, 9.734, 5.844], [8.382, 6.787, 11.274], [3.692, 7.124, 12.35], [4.005, 8.233, 9.809], [10.07, 0.232, 11.154], [5.153, 6.782, 7.854], [8.458, 3.424, 7.994], [3.309, 1.955, 12.074], [2.932, 2.97, 8.908], [4.626, 9.595, 11.939], [5.375, 6.476, 6.257], [5.801, 5.973, 11.562], [8.534, 5.994, 7.754], [2.132, 8.832, 11.464], [9.028, 3.075, 6.496], [10.482, 7.092, 14.288], [9.74, 4.948, 9.911], [8.937, 9.77, 6.008], [0.509, 6.694, 11.488], [9.098, 7.178, 5.382], [3.725, 9.862, 5.402], [1.899, 6.135, 6.901], [9.184, 0.776, 9.917], [8.52, 4.809, 8.864], [4.791, 6.007, 12.835], [2.922, 4.879, 6.662], [5.168, 9.394, 6.026], [10.449, 7.977, 7.373], [0.344, 0.652, 15.79], [0.84, 8.941, 5.139], [6.512, 7.77, 9.71], [1.023, 0.932, 11.123], [0.957, 3.069, 12.693], [1.817, 2.314, 11.551], [6.382, 10.398, 5.593], [2.355, 1.893, 7.855], [0.943, 8.056, 10.684], [4.324, 2.514, 9.605], [6.333, 1.063, 14.605], [8.192, 1.866, 5.799], [6.266, 9.94, 12.007], [2.261, 3.598, 5.87], [1.48, 7.447, 9.291], [8.988, 4.465, 5.644], [9.664, 5.763, 11.319], [6.949, 6.47, 10.557], [3.954, 2.41, 24.436], [1.514, 7.702, 21.159], [2.665, 4.163, 24.806], [7.952, 5.922, 20.8], [1.288, 4.162, 23.336], [0.166, 9.412, 23.039], [7.946, 5.905, 22.845], [7.94, 9.407, 22.844], [4.042, 0.647, 20.876], [3.95, 9.41, 24.436], [4.11, 9.101, 15.123], [5.419, 5.911, 23.038], [5.104, 7.66, 24.857], [6.734, 4.156, 21.197], [2.692, 9.41, 22.853], [5.516, 4.127, 19.333], [7.954, 0.757, 17.392], [0.32, 0.683, 19.458], [0.745, 0.712, 17.379], [7.91, 7.659, 24.797], [10.172, 4.401, 17.593], [9.595, 9.504, 19.088], [1.287, 7.663, 23.337], [6.824, 7.678, 21.212], [2.659, 0.66, 24.807], [2.995, 9.437, 20.669], [4.023, 7.652, 20.821], [3.956, 5.91, 24.434], [6.908, 0.647, 21.176], [6.539, 4.162, 23.331], [1.615, 2.529, 19.145], [10.351, 7.663, 24.861], [5.106, 4.161, 24.858], [2.662, 7.663, 24.809], [8.086, 7.786, 15.25], [1.557, 4.156, 21.208], [9.199, 9.41, 24.428], [2.696, 5.914, 22.852], [0.168, 2.412, 23.04], [5.415, 9.412, 23.041], [10.092, 7.319, 17.457], [9.201, 2.411, 24.429], [5.858, 8.265, 15.039], [0.357, 7.748, 19.324], [5.102, 0.662, 24.86], [3.06, 2.412, 20.661], [7.909, 0.663, 24.793], [10.349, 0.661, 24.857], [0.32, 4.087, 19.53], [6.324, 3.926, 17.159], [7.912, 4.164, 24.806], [9.289, 7.45, 20.534], [6.532, 0.662, 23.328], [7.943, 2.419, 22.845], [8.184, 9.428, 20.738], [0.171, 5.913, 23.044], [10.353, 4.16, 24.859], [1.54, 0.659, 21.097], [1.286, 0.662, 23.335], [9.2, 5.909, 24.431], [1.812, 0.496, 15.149], [6.888, 5.818, 19.14], [6.535, 7.662, 23.327], [6.132, 7.971, 16.961], [2.905, 5.896, 20.69], [6.765, 10.13, 15.202], [1.624, 9.365, 19.101], [2.694, 2.408, 22.854], [10.066, 5.876, 15.961], [5.416, 2.412, 23.04], [8.192, 2.348, 20.773], [9.264, 4.334, 20.737], [8.253, 9.268, 17.151], [8.689, 4.517, 15.283], [7.001, 2.602, 19.207], [9.381, 0.628, 20.965], [9.185, 8.603, 13.714], [9.631, 4.884, 12.625], [1.339, 5.9, 19.272], [3.488, 0.438, 13.749], [9.827, 9.928, 15.475], [6.883, 8.734, 12.873], [9.117, 3.017, 13.627], [4.197, 5.776, 18.982], [1.226, 4.962, 15.44], [4.297, 2.552, 18.997], [4.935, 1.74, 14.989], [9.372, 0.338, 12.609], [10.224, 2.135, 15.471], [4.177, 9.408, 18.814], [5.514, 6.385, 14.221], [5.856, 4.032, 14.919], [4.084, 4.19, 20.931], [5.627, 0.714, 19.236], [5.458, 7.615, 19.07], [5.444, 2.99, 11.365], [9.584, 2.352, 19.176], [1.608, 5.234, 13.281], [8.166, 2.958, 17.206], [1.479, 3.144, 16.686], [2.825, 9.787, 16.963], [7.011, 9.3, 19.12]]}, "structure_after_r2SCAN": {"cell_angstrom": [10.5, 10.5, 30.0], "elements": "O O O O O O O O Si O Si O O O Si O Si O O Si O Si O O Si Si Si O O O Si O O O Si O Si O O O Si O O O O O O O O Si Si Si Si O Si O O O O Si O O Si O Si O Si O O O Si Si Hf O O Hf Hf O O O O Hf O O O O O Hf O Hf O O O O Hf O O Hf O Hf O Hf O O O O O O Hf O O O O Hf Hf Hf O Hf O O Hf O O O Hf O Hf O O O Hf Hf O O Hf O Hf O O O Hf O Hf O Ce O O O Ce O O Ca O O Ce O O O O O O O O Ca O Ca Ce Ce O Ca Ce Ca Ca O", "tags": "001010101101101100101000000111100101010101101000101000101111001110101011212122221212212111121121211212122211222212112122112122122122112111121211111111111111111111111111111111", "positions_angstrom": [[5.346, 7.885, 5.458], [6.791, 5.822, 5.859], [6.818, 10.251, 10.448], [0.037, 2.566, 6.674], [4.029, 4.58, 12.876], [3.437, 4.273, 8.093], [6.919, 3.538, 12.708], [1.665, 0.792, 5.706], [3.665, 8.434, 11.343], [6.987, 2.258, 10.046], [1.586, 2.216, 6.468], [7.157, 5.103, 9.687], [10.222, 9.128, 10.692], [2.336, 8.826, 7.205], [7.6, 0.89, 9.507], [1.898, 3.25, 10.138], [7.77, 0.373, 6.307], [4.191, 5.452, 5.835], [7.457, 2.149, 14.889], [1.474, 7.513, 7.681], [6.24, 0.824, 12.819], [8.383, 5.905, 6.128], [7.542, 0.557, 7.902], [5.347, 9.317, 7.655], [9.937, 8.491, 5.918], [5.214, 8.133, 8.769], [2.143, 9.734, 5.844], [8.37, 6.798, 11.26], [3.659, 7.128, 12.301], [3.988, 8.222, 9.781], [10.07, 0.25, 11.073], [5.153, 6.782, 7.854], [8.458, 3.424, 7.994], [3.286, 1.936, 12.033], [2.932, 2.97, 8.908], [4.628, 9.61, 11.872], [5.375, 6.476, 6.257], [5.771, 5.988, 11.502], [8.534, 5.994, 7.754], [2.121, 8.871, 11.433], [9.028, 3.075, 6.496], [10.555, 7.108, 14.219], [9.748, 4.962, 9.901], [8.937, 9.77, 6.008], [0.479, 6.762, 11.466], [9.098, 7.178, 5.382], [3.725, 9.862, 5.402], [1.899, 6.135, 6.901], [9.183, 0.845, 9.867], [8.52, 4.809, 8.864], [4.754, 5.995, 12.758], [2.922, 4.879, 6.662], [5.168, 9.394, 6.026], [10.449, 7.977, 7.373], [0.295, 0.614, 15.622], [0.84, 8.941, 5.139], [6.52, 7.787, 9.694], [1.029, 0.93, 11.037], [0.915, 3.047, 12.631], [1.798, 2.305, 11.51], [6.382, 10.398, 5.593], [2.355, 1.893, 7.855], [0.943, 8.091, 10.642], [4.314, 2.474, 9.581], [6.324, 1.057, 14.515], [8.192, 1.866, 5.799], [6.269, 9.938, 11.936], [2.261, 3.598, 5.87], [1.495, 7.431, 9.283], [8.988, 4.465, 5.644], [9.665, 5.796, 11.295], [6.94, 6.477, 10.533], [3.956, 2.409, 24.249], [1.504, 7.703, 20.968], [2.668, 4.162, 24.619], [7.943, 5.911, 20.625], [1.291, 4.161, 23.149], [0.169, 9.411, 22.853], [7.949, 5.904, 22.659], [7.943, 9.406, 22.658], [4.044, 0.645, 20.687], [3.953, 9.409, 24.25], [4.101, 9.053, 14.993], [5.422, 5.91, 22.852], [5.107, 7.659, 24.67], [6.728, 4.151, 21.012], [2.695, 9.409, 22.667], [5.496, 4.131, 19.178], [7.967, 0.766, 17.244], [0.306, 0.676, 19.292], [0.675, 0.684, 17.205], [7.913, 7.658, 24.611], [10.141, 4.393, 17.43], [9.588, 9.487, 18.932], [1.29, 7.662, 23.151], [6.812, 7.676, 21.013], [2.662, 0.659, 24.621], [2.994, 9.436, 20.489], [4.012, 7.646, 20.654], [3.959, 5.909, 24.247], [6.906, 0.644, 20.979], [6.542, 4.161, 23.144], [1.603, 2.519, 18.947], [10.354, 7.662, 24.674], [5.109, 4.16, 24.672], [2.665, 7.662, 24.623], [8.091, 7.741, 15.065], [1.558, 4.145, 21.018], [9.202, 9.409, 24.242], [2.699, 5.913, 22.666], [0.171, 2.412, 22.853], [5.418, 9.411, 22.854], [10.074, 7.329, 17.288], [9.204, 2.41, 24.243], [5.857, 8.242, 14.921], [0.358, 7.742, 19.176], [5.105, 0.66, 24.674], [3.054, 2.403, 20.48], [7.912, 0.662, 24.607], [10.352, 0.66, 24.671], [0.324, 4.085, 19.371], [6.308, 3.926, 17.012], [7.915, 4.163, 24.62], [9.276, 7.428, 20.343], [6.535, 0.661, 23.142], [7.945, 2.418, 22.659], [8.175, 9.425, 20.567], [0.174, 5.912, 22.858], [10.356, 4.159, 24.673], [1.545, 0.663, 20.908], [1.288, 0.661, 23.149], [9.203, 5.908, 24.245], [1.748, 0.382, 14.98], [6.887, 5.805, 18.955], [6.538, 7.661, 23.141], [6.192, 7.962, 16.814], [2.904, 5.892, 20.509], [6.734, 10.118, 15.101], [1.611, 9.364, 18.916], [2.697, 2.407, 22.667], [10.077, 5.856, 15.852], [5.419, 2.411, 22.854], [8.183, 2.339, 20.601], [9.254, 4.335, 20.542], [8.257, 9.236, 17.024], [8.689, 4.502, 15.13], [6.985, 2.596, 19.036], [9.382, 0.625, 20.792], [9.2, 8.546, 13.569], [9.674, 4.927, 12.599], [1.33, 5.895, 19.085], [3.459, 0.382, 13.669], [9.762, 9.907, 15.299], [6.877, 8.713, 12.77], [9.059, 3.025, 13.515], [4.18, 5.769, 18.806], [1.24, 4.938, 15.345], [4.284, 2.558, 18.813], [4.908, 1.731, 14.837], [9.368, 0.326, 12.52], [10.21, 2.108, 15.294], [4.162, 9.389, 18.63], [5.481, 6.351, 14.142], [5.861, 4.046, 14.835], [4.082, 4.186, 20.764], [5.61, 0.701, 19.044], [5.462, 7.607, 18.929], [5.397, 2.919, 11.363], [9.583, 2.353, 19.014], [1.599, 5.222, 13.209], [8.154, 2.935, 17.101], [1.459, 3.094, 16.558], [2.768, 9.663, 16.812], [7.011, 9.302, 18.941]]}, "run_times": ["melt and quench of 2 cells with the learned potential PET-MAD, 64 runs (174 atoms): 2,897 to 6,172 s each on 4 vCPUs (AMD EPYC, Intel Xeon).", "r²SCAN relaxation, 128 runs (174 atoms): 492 to 6,508 s each on 16 vCPUs (AMD EPYC, Intel Xeon).", "HSE06 single point, 3 runs (174 atoms): 1,021 to 1,399 s each on 16 vCPUs (Intel Xeon)."]}